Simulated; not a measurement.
{"formula": "Ga4As3P", "space_group": "P-43m", "property": "surface energy and band edges", "of": {"face": "(2 1 0)", "terminations": ["half a plane of As, with 2 Ga at 0.62 Å beneath it as cut", "half a plane of As, with 2 Ga at 0.62 Å beneath it as cut"]}, "method": {"name": "r²SCAN on a slab, with HSE06 for the band edges that are marked so", "program": "dft", "known_error": "In our tests on ten faces, ionisation energies were on average 0.4 eV off in HSE06 and 0.8 in r²SCAN, and up to 1.1 and 1.7 too low (MgO), and seven faces' affinities 0.3 and 0.4 eV off on average, and up to 0.9 and 1.2; the surface energy is untested."}, "notes": ["The band edges are the crystal's own, and leave out the face's states in the gap, which either side may hold.", "The cut leaves half of one plane on each side, and a face that ends in a whole plane can have very different values.", "The cut breaks 8.5 Ga–As (2.44 Å) and 2.8 Ga–P (2.39 Å) bonds per nm², for the two new faces together.", "The slab's two sides end in the same planes, but their atoms may lie differently, so its energy and stress are their means, and any pair of numbers has one for each.", "The slab is bare and stoichiometric. A learned potential (PET-OMat) chose its cut and starting positions, from which r²SCAN relaxed it, with its middle held. A reconstruction may have been missed.", "The remaining notes are on the crystal's structure and ground state.", "The gap in r²SCAN is typically 20 to 30% too narrow, by our tests."], "caution": "Some of these results are doubtful; see the notes after them.", "structure": {"cell": {"a": 5.611}, "sites": [["Ga", "4e", 0.2457, 0.2457, 0.2457], ["As", "3c", 0, 0.5, 0.5], ["P", "1a", 0, 0, 0]], "relaxed_in": "r²SCAN", "starting_structure": "an ordered model of a disordered alloy, made by putting other elements into a structure from the Materials Project or the Crystallography Open Database and relaxing it with the learned potential PET-OMat", "slab": {"atoms": 56, "thickness_A": 17.6, "surface_cell": {"a": 5.61, "b": 12.55, "gamma": 90.0}}}, "values": {"mean_surface_energy_J_per_m2": 1.05, "ionisation_energy_eV": [4.98, 4.91], "electron_affinity_eV": [3.7, 3.63], "ionisation_energy_hse06_eV": [5.14, 5.07], "electron_affinity_hse06_eV": [3.46, 3.4], "empty_surface_states_below_conduction_bottom_eV": 0.28, "mean_tensile_surface_stress_averaged_over_directions_N_per_m": 1.7, "outer_atoms_move_out_from_slab_middle_A": [{"As": -0.17}, {"As": -0.19}]}, "ground_state": {"method": "r²SCAN", "program": "dft", "energy_above_hull_meV_per_atom": 5, "magnetic_order": "none"}, "notes_on_the_results": {"notes": ["Relaxing forms new As–P bonds of 2.46 Å.", "It moves Ga atoms by up to 1.4 Å, so the values are of a face that has rearranged, and may no longer end as it was cut.", "Another cut of this face gives 1.09 J/m².", "Another cut of this face, which the learned potential puts about as low or lower, wasn't calculated to the end or failed a check."]}, "run_times": {"this_property": ["The learned potential PET-OMat, first guess at the structure, which DFT may not use (8 atoms): 9 s on 4 vCPUs (Intel Xeon).", "The learned potential PET-OMat, screening and relaxations of candidate slabs, 3 runs (at most 128 atoms): from 71 s (1 face) to 2.3 min (9 faces) on 16 vCPUs, summing to 4.8 min.", "r²SCAN single point, 21 runs: from 16 s (48 atoms, 6 k-points, cell with vacuum) to 4.0 min (56 atoms, 50 k-points, cell with vacuum) on 16 vCPUs, summing to 25 min.", "r²SCAN single point, 7 runs: from 8 s (8 atoms, 80 k-points) to 86 s (8 atoms, 1,300 k-points) on 4 vCPUs (AMD EPYC), summing to 3.3 min.", "r²SCAN relaxation in a fixed cell, 10 runs (cell with vacuum): from 18 s (24 atoms, 9 k-points, 4 steps) to 2.6 min (112 atoms, 4 k-points, 6 steps) on 16 vCPUs (AMD EPYC), summing to 10 min.", "r²SCAN single point with band energies, 5 runs (cell with vacuum): from 67 s (40 atoms, 12 k-points, bands at 22 k-points) to 5.4 min (112 atoms, 9 k-points, bands at 12 k-points) on 16 vCPUs (AMD EPYC), summing to 12 min.", "r²SCAN single point with band energies, 2 runs (8 atoms, bands at 1 k-point): 5 s (54 k-points) and 6 s (5×5×5 k-mesh) on 4 vCPUs (AMD EPYC).", "HSE06 single point with band energies (8 atoms, 5×5×5 k-mesh, bands at 2 k-points): 26 s on 16 vCPUs (AMD EPYC).", "HSE06 single point, 4 runs (cell with vacuum): from 4.2 min (24 atoms, 6 k-points) to 75 min (48 atoms, 6 k-points) on 16 vCPUs, summing to 2.1 h.", "HSE06 single point (80 atoms, 4 k-points, cell with vacuum): 59 min on 32 vCPUs (AMD EPYC).", "Together these used 79 vCPU-hours.", "These runs were for 6 cuts of its faces together."]}}